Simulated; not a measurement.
{"formula": "LaAu3Ga4", "space_group": "P4/mmm", "property": "optical response and colour of a metal", "method": {"name": "r²SCAN", "program": "dft", "known_error": "In our tests on 21 metals, its reflectance near 633 nm missed the measured one by 4 percentage points in the median, but by 19 to 28 in copper, TiN and AuAl₂, and in an earlier test by 38 in VN."}, "notes": ["The spectrum is that of independent particles, without local fields or spin–orbit coupling. The free electrons' damping isn't calculated, but taken as 0.1 eV. The transitions between bands are smeared by 0.1 eV, and their lifetimes, which would smooth peaks and dips, are left out.", "A reflectance is a flat surface's at normal incidence, and the colour is that of its mirror reflection in daylight. They and ε are means over polarisations. The film is free-standing and has that mean ε, and the sunlight is AM1.5G. The sphere is far smaller than the wavelength, and a value for a range is a mean over photon energy. The dip is the lowest clear local minimum from 390 to 750 nm, and its place is only rough.", "r²SCAN puts the filled d bands of Au too high, so any transitions from them begin too low, in a true metal by some tenths of an eV. r²SCAN misplaces the f levels of La, so the transitions from or to them are unreliable.", "The lowest plasmon is taken as the first energy at which ε₁ rises through zero with an ε₂ under 2, or under 5 if that zero is sharp. The strongest peak of energy loss can lie far higher. Over 8 eV ε₁ often grazes zero, so the plasmon can be many eV wide, and another zero could have counted. Its energy hasn't been tested against measurement."], "structure": {"cell": {"a": 4.363, "c": 8.501}, "sites": [["La", "1a", 0, 0, 0], ["Au", "1b", 0, 0, 0.5], ["Au", "2h", 0.5, 0.5, 0.1601], ["Ga", "4i", 0, 0.5, 0.3265]], "relaxed_in": "r²SCAN", "starting_structure": "a calculated one from the Alexandria database"}, "values": {"unscreened_plasma_energy_of_free_electrons_eV": 5.66, "least_unscreened_plasma_energy_over_polarisations_eV": 4.08, "polarisation_of_plasmon_and_onset": "across c", "lowest_plasmon_eV": 13.29, "interband_onset_eV": null, "reflectance_percent": {"450 nm": 59, "550 nm": 62, "633 nm": 54, "650 nm": 55}, "permittivity_at_633_nm": {"ε1": -1.2, "ε2": 20}, "dip_in_reflectance": {"wavelength_nm": 630, "reflectance_percent": 54}, "interband_ε2": {"0.5 eV": 74, "0.75 eV": 43, "1 eV": 28, "1.25 eV": 25, "1.5 eV": 18, "2 eV": 20, "3 eV": 13, "5 eV": 5.7}, "plasmonic_quality_−ε1/ε2_at_633_nm": 0.06, "colour_CIELAB": {"L*": 82, "a*": -5, "b*": 1, "C*": 5}, "sunlight_absorbed_by_an_opaque_piece_percent": 34, "daylight_through_a_10_nm_film_percent": 20, "width_of_hyperbolic_range_eV": 0.0, "absorption_of_a_small_sphere_in_water_um2_per_um3": {"400 to 700 nm": 16, "700 to 1350 nm": 5.2}, "mean_interband_ε2_from_800_to_2500_nm": 34}, "ground_state": {"method": "r²SCAN", "program": "dft", "energy_above_hull_meV_per_atom": 18, "magnetic_order": "none"}, "notes_on_the_results": {"notes": ["The free electrons' plasma energy is 5.66 eV (6.3 across c and 4.1 along c). The plasmon is given for light polarised across c, where the crystal conducts best. With the transitions between bands, the lowest plasmon lies at 13.29 eV, where that polarisation's ε₁ rises through zero and ε₂, with the free electrons' part, is 0.97.", "Up to 8 eV, the mean ε₂ of the transitions between bands has a local peak of 23 at 2.2 eV. For light polarised across c, the ε₂ of the transitions between bands is already over 1 at 0.3 eV, the lowest energy that is looked at, so no onset is given. A clear window, in which it stays under 1 just above the plasmon, is looked for only where the plasmon lies under 5 eV.", "At 633 nm, by axis, ε is −2.5 + 20i across c and 1.6 + 19i along c. Depending on the polarisation, it reflects 56% across c and 51% along c, a contrast of 5 points.", "The absorption of a small sphere of it in water has no strong, clear peak between 0.5 and 5 eV, but rises to 88 μm² per μm³ by 5 eV. The sphere's plasmon needs ε₁ near −3.5 and a small ε₂.", "From 1.90 eV to 2.27 eV, ε₁ is negative for one polarisation and positive for another. But to count as hyperbolic it has to be larger in size than ε₂ in both, and no such range is 0.05 eV wide. Within that stretch it comes nearest at 2.04 eV, where ε is −2.9 + 23i across c and 2.5 + 20i along c."]}, "run_times": {"this_property": ["r²SCAN single point with independent-particle optics (8 atoms, 384 k-points, 192-point k-mesh for the optics, 121 bands, k·p interpolation between the k-points): 82 s on 4 vCPUs (AMD EPYC)."]}}